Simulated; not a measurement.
{"formula": "LiFeBO3", "space_group": "P1", "property": "refractive index and optical absorption", "method": {"name": "r²SCAN+U by independent particles, moved to HSE06's gap, without excitons, local fields, phonons or spin–orbit coupling", "program": "dft", "known_error": "We have no test on magnets, and in our tests on 54 other crystals with direct gaps over 1.2 eV, it missed the refractive index measured below the gap by 3% on average."}, "notes": ["In a magnet one shift for all transitions is crude, and those within an ion's own shell, which colour many such crystals, are missing.", "The onsets share the error of HSE06's gap. In our tests on 44 magnetic insulators of 3d metals, HSE06 missed the measured gap, mostly an edge of absorption, by 0.7 eV on average, and was usually too wide.", "The remaining notes are on the crystal's structure and ground state.", "In our tests on oxides, the gap in r²SCAN with a U missed measured ones by 0.5 eV on average, and was about as often too wide as too narrow.", "r²SCAN+U can choose the wrong magnetic order, or give one to a crystal that really has none.", "With a U, an order of the d orbitals can distort a crystal far more than it really does."], "caution": "The crystal's structure or ground state is in some doubt; see the notes after the results.", "values": {"refractive_index_at_long_wavelengths": 1.75, "electronic_permittivity": 3.07, "refractive_index_at_589_nm": 1.78, "refractive_index_at_589_nm_by_polarisation": {"nearly perpendicular to the bc plane": 1.75, "at 7° from b": 1.79, "nearly perpendicular to the ab plane": 1.79}, "birefringence_at_long_wavelengths": 0.042, "birefringence_at_589_nm": 0.042, "abbe_number": 38, "onset_of_direct_absorption_at_1_per_μm_eV": 3.68, "onset_above_band_gap_eV": 0.34, "onset_of_direct_absorption_at_10_per_μm_eV": 5.67, "direct_absorption_at_589_nm_per_μm": 0, "efficiency_of_an_ideal_solar_cell_0.5_μm_thick_by_direct_absorption_percent": 0.8}, "structure": {"cell": {"a": 3.123, "b": 8.057, "c": 8.065, "alpha": 60.19, "beta": 89.07, "gamma": 89.14}, "sites": [["Li", "1a", 0, 0, 0], ["Li", "1a", 0.0043, 0.2523, 0.4308], ["Li", "1a", 0.9684, 0.5698, 0.6852], ["Fe", "1a", 0.469, 0.2892, 0.0722], ["Fe", "1a", 0.4891, 0.6408, 0.3243], ["Fe", "1a", 0.5194, 0.8922, 0.7206], ["B", "1a", 0.0031, 0.6078, 0.039], ["B", "1a", 0.4906, 0.2744, 0.7048], ["B", "1a", 0.9772, 0.9408, 0.3708], ["O", "1a", 0.0123, 0.1367, 0.2645], ["O", "1a", 0.0447, 0.5212, 0.2348], ["O", "1a", 0.0578, 0.803, 0.9269], ["O", "1a", 0.4714, 0.4716, 0.6171], ["O", "1a", 0.4965, 0.1858, 0.5957], ["O", "1a", 0.5016, 0.1658, 0.9018], ["O", "1a", 0.9073, 0.5, 0.9546], ["O", "1a", 0.9422, 0.8353, 0.28], ["O", "1a", 0.9804, 0.8509, 0.567]], "relaxed_in": "r²SCAN+U (U = 2.5 eV on Fe)", "starting_structure": "a calculated one from the Materials Project"}, "ground_state": {"method": "r²SCAN+U", "program": "dft", "energy_above_hull_meV_per_atom": 6, "magnetic_order": "ferrimagnetic", "kind_of_order_is_decided_in_this_method": false}, "notes_on_the_results": {"notes": ["Every transition is moved up by 0.60 eV, which makes the least direct gap 3.39 eV, as in HSE06. The band gap in HSE06 is 3.34 eV, and without a phonon or the flip of a spin nothing is absorbed between the two.", "The transition across r²SCAN+U's least direct gap, at Γ, is weak: its Kane energy 2|p|²/m is 0.14 eV, as a mean over polarisations. That is summed over the 2 transitions within about 0.03 eV of the lowest. The first transition at that point whose mean Kane energy is 1 eV or more lies 2.19 eV higher.", "Some polarisation reaches 1 per μm at 3.55 eV, and at 4.08 eV all of them do, a spread of 0.53 eV. The first polarisation lies at 29° from a and the last at 40° from a, 61° apart. In between, the strongest absorption falls back to 1.7 per μm, at 4.01 eV.", "Up to 10 eV, the mean ε₂, smoothed by 0.1 eV, has peaks of 0.22 at 4.6 eV and 0.84 at 5.8 eV.", "The remaining notes are on the crystal's structure and ground state.", "The crystal's relaxation began in space group P-6 with 18 atoms in the primitive cell, and didn't keep that symmetry.", "Another structure of this formula, one from the Materials Project in space group Cc, lies 5 meV per atom below the crystal.", "The lowest calculated mixture of competing phases rests on the fitted energy of Fe, with which that metal's compounds are usually off by 0.1 eV for each of its atoms, and seldom by over 0.3. Alloys and other metal-rich compounds of Fe are left out in r²SCAN+U, and one of them might lower the mixture.", "The magnetic order is undecided, since the lowest states are too close to rank with confidence."]}, "run_times": {"this_property": ["HSE06 single point with band energies (18 atoms, 48 k-points, bands at 5 k-points, spin-polarised): 1.8 min on 16 vCPUs (Intel Xeon).", "r²SCAN+U single point with independent-particle optics (18 atoms, 240 k-points, 120-point k-mesh for the optics, 121 bands, k·p interpolation between the k-points, spin-polarised): 1.7 min on 16 vCPUs (Intel Xeon).", "r²SCAN+U single point with independent-particle optics (18 atoms, 240 k-points, 1 k-point for the optics, 41 empty bands, spin-polarised): 98 s on 16 vCPUs (AMD EPYC).", "Together these used 83 vCPU-minutes."]}}